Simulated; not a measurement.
{"formula": "Zn3BeTe4", "space_group": "I-42m", "property": "point defect", "of": {"defect": "interstitial Zn"}, "method": {"name": "r²SCAN+rVV10 supercell at one k-point, searched from several starting structures in PBEsol, corrected for its size, and set against HSE06's band edges", "program": "VASP 6.6.1, with our DFT code for the band edges and the permittivity, and pydefect 0.10.1 for the correction"}, "notes": ["Charges from +2 to −2 were calculated, in a supercell of 48 atoms whose images lie 11.2 Å apart. There, at one mean-value k-point, away from Γ, VASP relaxed eleven defect structures with PBEsol, and then, with r²SCAN+rVV10, the best at each charge that the defect held. A relaxation stops, often at its first step in the second functional, once it is predicted to gain under 4 meV more in the first or 8 meV in the second, and that gain is counted. One that runs out of steps may have up to 50 meV left. The size correction (after Kumagai and Oba) uses a static permittivity of 9.8 to 9.9 by axis.", "The remaining notes are on the crystal's structure and ground state.", "The gap in r²SCAN+rVV10 is typically 20 to 30% too narrow, by our tests.", "With spin–orbit coupling a gap in r²SCAN+rVV10 is usually too narrow, so it needn't be nearer the real one than the gap without."], "values": {"host_band_gap_eV": 2.78, "stable_charges": [2, 1, 0, -2], "further_charges_may_be_stable": true, "transition_levels": [{"charges": "+2/+1", "above_valence_band_eV": 1.11, "below_conduction_band_eV": 1.67}, {"charges": "+1/0", "above_valence_band_eV": 1.42, "below_conduction_band_eV": 1.36}, {"charges": "0/-2", "above_valence_band_eV": 2.33, "below_conduction_band_eV": 0.45}], "formation_energy_with_fermi_level_at_valence_band_top_eV": {"+2": 0.52, "+1": 1.63, "0": 3.05, "-1": 5.45, "-2": 7.71}, "formation_energy_with_fermi_level_in_mid_gap_eV": 3.02, "growth_for_these_energies": {"favours_the_defect": "most", "chemical_potentials_from_elements_at_0_K_eV": {"Zn": -0.15}, "in_equilibrium_with": ["the phases into which the crystal would decompose, in its place", "elemental Be", "solid BeTe from the Materials Project", "solid ZnTe from the Materials Project"]}, "opposite_growth": {"chemical_potentials_from_elements_at_0_K_eV": {"Zn": -1.07}, "in_equilibrium_with": ["the phases into which the crystal would decompose, in its place", "elemental Te", "solid ZnTe from the Materials Project"], "adds_to_formation_energy_eV": 0.92}, "unpaired_electrons": {"+2": 0, "+1": 1, "0": 0, "-2": 0}, "capture_of_a_carrier": {"charge_before": 0, "captures": "hole", "zero_phonon_line_eV": 1.42, "relaxation_energy_eV": 0.32, "mean_phonon_energy_meV": 21, "huang_rhys_factor": 15.5, "classical_barrier_to_nonradiative_capture_eV": 0.93, "emission_peak_if_radiative_eV": 1.1, "emission_width_at_300_K_eV": 0.31}}, "structure": {"cell": {"a": 5.972, "c": 11.918}, "sites": [["Zn", "2a", 0, 0, 0], ["Zn", "4d", 0, 0.5, 0.25], ["Be", "2b", 0, 0, 0.5], ["Te", "8i", 0.2368, 0.2368, 0.3802]], "relaxed_in": "r²SCAN+rVV10", "starting_structure": "a calculated one from the Alexandria database"}, "ground_state": {"method": "r²SCAN+rVV10", "program": "our DFT code", "energy_above_hull_meV_per_atom": 6, "magnetic_order": "none"}, "notes_on_the_results": {"notes": ["Aligned by the mean electrostatic potential, HSE06's valence-band top lies 0.26 eV below r²SCAN+rVV10's, and its conduction-band bottom 0.23 eV above r²SCAN+rVV10's, whose gap is 2.29 eV with the supercell's settings. These values leave out spin–orbit coupling, which narrows the ground state's gap by 0.27 eV. Unless it is said below, a deep level stays put while those edges move, so its depth changes by that edge's shift.", "The level (0/−2) takes more than one electron at once, but there the charge −1 lies 0.07 eV higher, so near that a negative U isn't shown.", "At a charge of +2, it has 4 Te at 2.64 Å, 2 Be at 3.02 to 3.05 Å and 4 Zn at 3.06 to 3.11 Å. At a charge of +1, with one unpaired electron and 38% of the atoms' spin on one Zn, it has 4 Te at 2.73 to 2.76 Å, 5 Zn at 2.77 to 3.05 Å and 1 Be at 3.25 Å. At a charge of 0, it has 5 Zn at 2.55 to 3.01 Å and 4 Te at 2.81 to 2.88 Å. At a charge of −2, it has 3 Zn at 2.52 to 2.73 Å and 3 Te at 2.79 to 3.03 Å, and one Zn atom has moved 1.8 Å off its site.", "These energies put the crystal 6 meV per atom above its competing phases of other formulas, which is within the functional's error, so it is taken as level with them, which narrows the chemical potentials' range or fixes them. From its element at 0 K, whatever else that would form, it costs 0.15 eV less.", "At a charge of 0 the defect can capture a hole from the valence-band top, which frees 1.42 eV. The atoms then move, by 4.2 amu^½ Å in mass-weighted distance, and give 0.32 eV to phonons, so the emission peaks at 1.10 eV. Of that relaxation, 0.06 eV is the correction for the cell's size, mostly for the ions' polarisation beyond it. The motion and its forces are only those within the cell. By the forces that set off that motion, the phonons' mean energy is 21 meV, and so the Huang–Rhys factor is 16. That makes the band 0.19 eV wide at half its height in the cold, and 0.31 eV at 300 K. The two states' parabolas cross 0.93 eV up, which is the classical barrier to capture without light. Any error in HSE06's gap passes into these energies. Stiff modes rule the phonons' mean energy, so the Huang–Rhys factor is a lower bound. In our tests in GaN, this method's emission peaks were 0.15 to 0.9 eV too low.", "Each charge's spin was chosen at a k-point that splits degenerate levels, and in PBEsol unless another came close there, so a higher one may be the true one. Only its likeliest places were calculated, so a lower one may have been missed. Only the nearest neighbours are listed, so longer bonds may be left out. HSE06 often makes so wide a gap too narrow, by a few tenths of an eV or, in the widest, by over 2 eV, so levels may lie further from one edge or both than is given, and one just inside the true gap may be missed. The edges' error also passes into the formation energies of charged states, and of those with a shallow or localised carrier."], "on_the_method": {"known_error": "This sort of defect wasn't checked systematically, but donors' levels deeper than 0.1 eV were 0.4 eV from measured ones on average, and anion vacancies' 0.6 eV; formation energies were 0.5 eV off for Schottky and Frenkel pairs, nearly all in halides, and a like calculation of neutral oxygen vacancies was 0.8 eV off."}}, "run_times": {"this_property": ["Our DFT code, r²SCAN single point, 2 runs (8 atoms): 8 s (200 k-points) and 13 s (75 k-points) on 4 vCPUs.", "Our DFT code, r²SCAN single point with band energies, 2 runs (8 atoms, 75 k-points): 8 s (bands at 25 k-points) and 21 s (bands at 49 k-points) on 4 vCPUs.", "Our DFT code, HSE06 single point with band energies (8 atoms, 75 k-points, bands at 4 k-points): 79 s on 16 vCPUs (AMD EPYC).", "Our DFT code, r²SCAN single point with band energies (8 atoms, 5×5×5 k-mesh, bands at 4 k-points): 10 s on 4 vCPUs (AMD EPYC).", "Our DFT code, r²SCAN DFPT Γ-point phonons, permittivity and Born charges with their ground state (8 atoms, 75 k-points, 7×7×7 k-mesh for the density and further k-points of its own for the field's response): 51 s on 16 vCPUs (AMD EPYC).", "pydefect, finite-size charge corrections, 15 runs: 2 to 3 s each on 4 vCPUs (AMD EPYC), summing to 31 s.", "Its runs, timed or not, include those on the perfect crystal, and any on an element, but not those behind its hull of competing phases."]}}